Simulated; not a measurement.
{"formula": "In3PTe3", "space_group": "Pmn2_1", "property": "a calculation that gave no result", "of": {"calculation": "a switching path"}, "method": {"name": "a switching path, for the crystal as relaxed in r²SCAN+rVV10", "program": "The DFT code for the ground state"}, "notes": ["The remaining notes are on the crystal's structure and ground state.", "The ground state's two gaps alone don't show whether spin–orbit coupling has inverted the bands."], "caution": "The crystal's structure or ground state is in some doubt; see the notes after the results.", "structure": {"cell": {"a": 4.305, "b": 17.345, "c": 6.123}, "sites": [["In", "2a", 0, 0.0549, 0], ["In", "2a", 0, 0.57, 0.0327], ["In", "2a", 0, 0.8169, 0.0387], ["P", "2a", 0, 0.9414, 0.2652], ["Te", "2a", 0, 0.1941, 0.2392], ["Te", "2a", 0, 0.4234, 0.2325], ["Te", "2a", 0, 0.6925, 0.3129]], "relaxed_in": "r²SCAN+rVV10", "starting_structure": "a calculated one, made by putting other elements into a structure from the Materials Project or the Crystallography Open Database and relaxing it with the learned potential PET-OMat"}, "ground_state": {"method": "r²SCAN+rVV10", "program": "dft", "energy_above_hull_meV_per_atom": 16, "magnetic_order": "none"}, "notes_on_the_results": {"notes": ["The polarisation would be the change from a reference, a non-polar structure halfway to the reversed crystal, and each one that DFT was given couldn't be relaxed, or changed too far as it relaxed. The search found only far references, which take a large shear, or a shift of over 1.2 Å for some atom or 0.56 Å as a root mean square. A real crystal may well not switch by so long a route.", "The remaining notes are on the crystal's structure and ground state.", "In r²SCAN+rVV10, a gap as narrow as this crystal's is often half the real one, or less."]}, "run_times": {"this_calculation": ["r²SCAN+rVV10 relaxation, 3 runs (14 atoms): from 27 s (242 k-points, 4 steps) to 41 s (98 k-points, 7 steps) on 16 vCPUs (Intel Xeon), summing to 1.7 min."]}}